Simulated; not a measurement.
{"formula": "AlF3", "space_group": "Im-3", "property": "Seebeck coefficient against doping and temperature", "of": {"carriers": "electrons"}, "method": {"name": "Boltzmann equation at a constant relaxation time, on HSE06's bands with spin–orbit coupling, as our own script fitted them to its levels and r²SCAN's", "program": "The DFT code and BoltzTraP2 26.3.1", "known_error": "In our only tests with gaps over 1 eV in r²SCAN, on three oxides and TiCoSb, whose gaps reach 2.2 eV, it fell short of all 14 measured coefficients, typically by a third."}, "notes": ["BoltzTraP2 interpolated the bands from 73 k-points that symmetry leaves distinct, and misses further points near the edges by about 1 meV.", "Each mass is that of one parabolic band with as many electrons and the same conductivity or Seebeck coefficient.", "While one sign of carrier conducts, the coefficient depends on how the relaxation time changes with energy, and not on its length. The second set of values has scattering in proportion to the density of states, which in doped crystals missed measurements by more, nearly always falling short, and sometimes had the wrong sign.", "The highest power factor is sought among the dopings of 10¹⁷ to 10²¹ per cm³ that give the coefficient the carriers' own sign, and leave the Fermi level within 0.5 eV of the gap.", "Doping only moves the Fermi level in the static crystal's bands, which is crude at 10²¹ per cm³. Phonon drag and polarons are left out, and whether the crystal can be so doped or so heated isn't calculated.", "The remaining notes are on the crystal's structure and ground state.", "The gap of a halide in r²SCAN is typically 25 to 35% too narrow, by our tests."], "caution": "Some of these results are doubtful; see the notes after them.", "structure": {"cell": {"a": 7.064}, "sites": [["Al", "8c", 0.25, 0.25, 0.25], ["F", "24g", 0, 0.2125, 0.2829]], "relaxed_in": "r²SCAN", "starting_structure": "a calculated one from the Open Quantum Materials Database"}, "values": {"net_doping_per_cm3": [1e+18, 1e+19, 1e+20, 1e+21], "seebeck_coefficient_microvolt_per_K": {"300 K": [-417, -225, -74, null], "600 K": [-506, -310, -133, null], "900 K": [-559, -362, -176, null]}, "seebeck_coefficient_with_scattering_by_density_of_states_microvolt_per_K": {"300 K": [-368, -182, -50, null], "600 K": [-460, -265, -98, null], "900 K": [-512, -316, -136, null]}, "conductivity_over_relaxation_time_1e18_per_ohm_m_s": {"300 K": [0.051, 0.51, 5.0, null], "600 K": [0.05, 0.5, 4.9, null], "900 K": [0.05, 0.49, 4.9, null]}, "fermi_level_above_the_conduction_band_bottom_eV": {"300 K": [-0.06, 0.01, 0.14, null], "600 K": [-0.17, -0.05, 0.12, null], "900 K": [-0.31, -0.13, 0.1, null]}, "conductivity_mass_in_electron_masses": {"300 K": [0.55, 0.56, 0.56, null], "600 K": [0.56, 0.56, 0.57, null], "900 K": [0.57, 0.57, 0.58, null]}, "seebeck_mass_in_electron_masses": {"300 K": [0.55, 0.55, 0.55, null], "600 K": [0.55, 0.55, 0.55, null], "900 K": [0.55, 0.55, 0.56, null]}, "highest_power_factor_over_relaxation_time_1e10_W_per_m_K2_s": {"300 K": 3.1, "600 K": 8.7, "900 K": 16}, "doping_at_that_power_factor_per_cm3": {"300 K": 4e+19, "600 K": 1e+20, "900 K": 2e+20}, "seebeck_coefficient_at_that_power_factor_microvolt_per_K": {"300 K": -132, "600 K": -130, "900 K": -131}, "gap_of_these_bands_eV": 10.41}, "ground_state": {"method": "r²SCAN", "program": "dft", "energy_above_hull_meV_per_atom": 0, "magnetic_order": "none"}, "notes_on_the_results": {"notes": ["The bands are r²SCAN's, corrected by a fit to HSE06's own levels at 36 k-points. Near the edges the fit misses a point that is left out of it by about 2 meV, on average.", "The bands have a gap of 10.41 eV, against a gap of 8.95 eV in r²SCAN with spin–orbit coupling.", "Within 0.3 eV of their bottom, the conduction bands have minima at Γ (one valley).", "A null Seebeck coefficient at one doping is where the Fermi level would lie over 0.5 eV beyond the gap, which wasn't calculated."]}, "run_times": {"this_property": ["r²SCAN+SOC single point with band energies, 4 runs (16 atoms, 4×4×4 k-mesh): from 8 s (bands at 18 k-points) to 15 s (bands at 60 k-points) on 16 vCPUs (Intel Xeon), summing to 42 s.", "r²SCAN+SOC single point with band energies (16 atoms, 4×4×4 k-mesh, bands at 4 k-points): 11 s on 4 vCPUs (Intel Xeon).", "Gaussian-process model of a hybrid's correction to the bands, 3 runs: 1 to 2 s each on 4 vCPUs (AMD EPYC), summing to 4 s.", "HSE06+SOC single point with band energies, 2 runs (16 atoms, 3×3×3 k-mesh, light settings): 56 s (bands at 14 k-points) and 83 s (bands at 18 k-points) on 16 vCPUs (Intel Xeon).", "BoltzTraP2, band interpolation and Boltzmann transport (16 atoms, 16 bands, 73 irreducible k-points): 9 s on 4 vCPUs (AMD EPYC).", "BoltzTraP2, band interpolation and search for valleys (16 atoms, 16 bands, 73 irreducible k-points): 3 s on 4 vCPUs (AMD EPYC).", "Together these used 50 vCPU-minutes."]}}